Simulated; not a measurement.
{"title": "HF breaking the last Si–N back bond of (*NH)SiF₃, with NH₃ as the proton's relay, on α-cristobalite SiO₂(101) with 4.9 single silanols per nm²", "sort": "cleavage of the last back bond", "process": "chemical etching, by neutral molecules or atoms in a vacuum, with no ions, light or solvent", "equation": "(*NH)SiF₃ + HF(g) + NH₃(g) → *NH₂ + NH₃(g) + SiF₄(g)", "notation": "A star marks an atom that is bound to the rest of the solid, a dot a dangling bond, and (g) one molecule or atom in the gas.", "surface": "α-cristobalite SiO₂(101) with 4.9 single silanols per nm². In place of one OH, a further Si atom with F, F and F was bound to the surface through NH.", "molecules": ["HF, hydrogen fluoride", "NH₃, ammonia"], "series": [{"series": "A molecule breaks one of a surface atom's bonds (the etchant: HF; the surface: α-cristobalite SiO₂(101) with 4.9 single silanols per nm²; the site: 1; the bond: to *NH (a back bond); the atom's end groups: F₃; the atom's bonds to the solid: 1; the added atom: Si through NH)", "what_changes": "the proton's relay", "here": "NH₃"}, {"series": "A molecule breaks one of a surface atom's bonds (the etchant: HF; the proton's relay: NH₃; the surface: α-cristobalite SiO₂(101) with 4.9 single silanols per nm²; the site: 1; the bond: to *NH (a back bond); the atom's bonds to the solid: 1; the added atom: Si through NH)", "what_changes": "the atom's end groups", "here": "F₃"}], "method": {"slab": "The slab was cut from the bulk crystal, with two sheets of tetrahedra. Its lowest layers are held at the bulk's places, and their cut bonds are capped with H. Its top was annealed with the learned potential PET-MAD-S 1.6, and r²SCAN+rVV10 then chose among several forms. For this record DFT relaxed all but the 40 held atoms of the slab's 116 (Si₃₃NH₁₆O₆₃F₃), in a periodic cell of 12.86 by 12.86 Å at 99° (1.63 nm²) that is 27.5 Å high. The cell's sides and the held atoms' places were set beforehand, with our DFT code, another plane-wave PAW code.", "dft": "Plane-wave PAW DFT in VASP 6.6.1, with a cutoff of 500 eV, the Γ point alone, Gaussian smearing of 0.01 eV and a dipole correction. Each gas is one molecule in a box, at the same cutoff. The PAW datasets are VASP's F_GW_new, H_GW, N_GW_new, O_GW_new and Si, whose projectors are applied in real space on slabs. Structures were converged on r²SCAN+rVV10's own forces, to 0.03 eV/Å unless a doubt says otherwise, by our optimiser, in which a learned potential only chooses the next point. Each energy is then a single point from a fresh start, with its total moment held at a whole number. Where a closed shell on a slab had orbitals that polarise easily, or a narrow gap, a start with opposed moments was tried too, and a triplet if that won, if the gap was narrow or, in r²SCAN+rVV10, if one atom had filled and empty levels close together. A molecule with a small gap was tried at other total moments. Other methods began from r²SCAN+rVV10's moments, and on a slab kept an open shell's total. The lowest state is given, and that search can miss a lower one. The values in HSE06-D3(BJ), rev-vdW-DF2 and RPBE are such single points on r²SCAN+rVV10's structures, and not those methods' own minima or saddles. RPBE has no dispersion term, so can put a state that dispersion binds, as it does a large adsorbed molecule, far too high. Short launches in RPBE start each run, seed its spins, and print the charges of r²SCAN+rVV10's orbitals, which they then hold still. Their energies and forces, of which VASP can warn, aren't used. HSE06's exact exchange is on VASP's coarser grid (PRECFOCK = Fast), which by an estimate puts about 1% of such cases off by 0.02 to 0.05 eV, or over 10% of a small value.", "search": "Paths were searched with the potential PET-MAD (PET-MAD-S 1.6, learned from r²SCAN without spin), with D3(BJ) added. From 1 choice of reacting atoms it relaxed 210 poses with the bonds half made, tried to climb from 26 of them to saddles, and drove the bonds from 16 other starts, and found 9 paths, repeats included. 4 of the lowest paths were then tried in DFT. The record gives one that runs downhill from the gas if there is one, and otherwise the lowest, preferring those without side reactions. Each saddle has a negative curvature in DFT, and was followed down on both sides. A lower path, or another reaction altogether, may exist. Any barrier between the gas and the path's start wasn't searched for in DFT. Beside those counts, a second search from 32 new starts, with another learned potential, offered DFT two further paths. The lowest product was also sought by a second search, from new starts. Adsorbed forms were then sought again, by 234 relaxations on PET-MAD, this time also keeping those in which a proton passes to a base. DFT relaxed 2 of the new forms, which gave the adsorbed complex. DFT also relaxed an adsorbed form that an earlier search had met on this surface, for this step or another.", "clusters": "A value “on a cluster” is the slab's in HSE06-D3(BJ), plus the named method's less HSE06-D3(BJ)'s on H8F4N2Si2, which is cut from each structure around the reacting atoms, with H on its 3 cut bonds. A gas is its own cluster. Those runs are PySCF's, all-electron and scalar-relativistic (X2C), with density fitting and no counterpoise correction. The functionals are in x2c-TZVPPall with added diffuse functions, and the VV10 and rVV10 terms are evaluated on densities that were converged without them. CCSD(T) is on restricted Hartree–Fock orbitals in x2c-TZVPPall, with a frozen core, and without the empty natural orbitals that MP2 and HSE06 hardly fill. MP2 adds those orbitals and the step to x2c-QZVPPall with diffuse functions, without extrapolating. Whatever the cluster leaves out, such as most of a molecule's binding by dispersion, stays the hybrid's. As a test of the cut, the change from r²SCAN+rVV10 to HSE06-D3(BJ) in the reaction energy differs by 0.02 eV between cluster and slab, or 3% of that value. In six steps of deposition, ωB97M-V's values on a cluster lay a mean 0.07 eV (6%) from its values on the whole slab in our DFT code, mostly binding more, and 0.19 eV (25%) for one adsorption.", "zero_point_terms": "They are harmonic, from the vibrations of 13 atoms at and around the reacting bonds, with all the others held. DFT's are from central differences of 0.03 Å, which soften the turning of an X–H, so that a free H₂'s or HF's reads up to about 200i cm⁻¹. "}, "known_errors": ["Where 17 saddles from the same search were set against experiments, mostly for small molecules on silicon and metals, r²SCAN+rVV10's energy from the gas was off by 0.38 eV on average (70% of their mean size), and too low in 16. Against seven measured activation energies of eliminations from silanes, halodisilanes and germanes in the gas, r²SCAN+rVV10 with zero-point terms was off by 0.18 eV on average (8%), and missed our mark on the changes between like reactions (0.28 eV off, or about 100% of their mean size). On those molecules ωB97M-V (7%) and CCSD(T) (5%) met our marks. The highest step of one atom's removal didn't predict the measured activation energies of eight whole etches of Si and SiO₂, and missed our mark. Three of those, all by halogens or their atoms, had a stage for which no path to a stable product was found, and the other five were off by 0.8 eV on average (about 80%). These checks, and any counts of repeated searches, are from calculations in our DFT code, another code. The quickest 26 of 28 steps that were searched afresh in both codes had the same sort of outcome, though in one a search found only a part of the path. Their r²SCAN+rVV10 barriers and other energies differed by a mean 0.018 eV (under 2%), and by at most 0.05 eV but for two reaction energies (0.13 and 0.28 eV), whose searches probably found different products. The other 2 weren't compared.", "In a random 44 steps with a whole barrier, a harder search from another seed moved that by a mean 0.04 eV (3%), and lowered no highest saddle by over 0.05 eV, but in two it found only a barrier 0.3 or 0.5 eV (5 or 48%) higher. Of eight with a partial or stray path, it lowered one by 1.05 eV (75% of those barriers' mean). Of 11 with no barrier, it gave a saddle in one. ", "Energies are electronic ones, extrapolated to no smearing, with no zero-point, thermal or entropy terms and no spin–orbit coupling. They hold for this slab and coverage, and the slab's size wasn't varied for this case.", "A lower adsorbed form may still lie nearby. "], "doubts": ["Some of these results are doubtful; see the notes after them."], "reacting_bonds": {"mechanism_searched": "The reacting Si atom gains F, and the N atom from which it parts gains H. The proton goes by way of NH₃, which takes it and gives up one of its own.", "site_and_mechanism": "by a relay", "bonds_to_form": ["Si112–F117", "N119–H118", "N111–H120"], "bonds_to_break": ["F117–H118", "N119–H120", "Si112–N111"]}, "outcome": "Two saddles were found on the path. The step's largest rise is from the adsorbed complex to the products apart.", "values": [{"quantity": "barrier, for a later part of the step", "definition": "The energy of saddle 2 less that of the adsorbed complex. It's the path's largest rise from a minimum to a later saddle. The path itself starts 0.35 eV above the latter, and no barrier between those two was calculated. Each method takes its own largest such value, among the sound states that it calculated, so in CCSD(T) on a cluster, HSE06-D3(BJ), RPBE and ωB97M-V on a cluster it's from the adsorbed complex to saddle 1.", "eV": {"r²SCAN+rVV10": 0.56, "CCSD(T) on a cluster": 0.67, "HSE06-D3(BJ)": 0.63, "rev-vdW-DF2": 0.62, "RPBE": 0.73, "ωB97M-V on a cluster": 0.64}, "agreement": "The slab's 3 methods with dispersion span 0.07 eV, or 12% of r²SCAN+rVV10's value.", "zero_point_term_to_add_eV": {"r²SCAN+rVV10": -0.06}}, {"quantity": "saddle's energy from the gas, for a later part of the step", "definition": "The energy of saddle 2 less that of the reactants apart. It's negative where the saddle lies below the gas's level. Each method takes its own largest such value, among the sound states that it calculated, so in CCSD(T) on a cluster, HSE06-D3(BJ), RPBE and ωB97M-V on a cluster it's from the reactants apart to saddle 1.", "eV": {"r²SCAN+rVV10": -1.22, "CCSD(T) on a cluster": -0.86, "HSE06-D3(BJ)": -1.07, "rev-vdW-DF2": -1.09, "RPBE": -0.37, "ωB97M-V on a cluster": -0.98}, "agreement": "The slab's 3 methods with dispersion agree on the sign, and span 0.15 eV, or 12% of r²SCAN+rVV10's value. RPBE, without dispersion, has the same sign as r²SCAN+rVV10.", "zero_point_term_to_add_eV": {"r²SCAN+rVV10": 0.17}}, {"quantity": "reverse barrier, for a part of the step", "definition": "The energy of saddle 1 less that of intermediate 2. It's the largest such rise on the way back from the path's end.", "eV": {"r²SCAN+rVV10": 0.22, "CCSD(T) on a cluster": 0.43, "HSE06-D3(BJ)": 0.26, "rev-vdW-DF2": 0.21, "RPBE": 0.34, "ωB97M-V on a cluster": 0.37}, "agreement": "The slab's 3 methods with dispersion span 0.05 eV, or 23% of r²SCAN+rVV10's value.", "zero_point_term_to_add_eV": {"r²SCAN+rVV10": -0.11}}, {"quantity": "largest rise", "definition": "Each method's own largest rise from one state to a later one, between the reactants and the products, among the states that it calculated. In r²SCAN+rVV10 it's from the adsorbed complex to the products apart.", "eV": {"r²SCAN+rVV10": 1.23, "CCSD(T) on a cluster": 1.02, "HSE06-D3(BJ)": 1.26, "rev-vdW-DF2": 1.16, "RPBE": 0.73, "ωB97M-V on a cluster": 1.15}, "agreement": "The slab's 3 methods with dispersion span 0.10 eV, or 8% of r²SCAN+rVV10's value.", "zero_point_term_to_add_eV": {"r²SCAN+rVV10": -0.14}}, {"quantity": "adsorption energy", "definition": "The energy of the adsorbed complex less that of the reactants apart. It's negative where the gas binds, and includes a proton's move to a base. Only places near the reacting sites were searched.", "eV": {"r²SCAN+rVV10": -1.78, "CCSD(T) on a cluster": -1.53, "HSE06-D3(BJ)": -1.69, "rev-vdW-DF2": -1.7, "RPBE": -1.11, "ωB97M-V on a cluster": -1.62}, "agreement": "The slab's 3 methods with dispersion agree on the sign, and span 0.09 eV, or 5% of r²SCAN+rVV10's value. RPBE, without dispersion, has the same sign as r²SCAN+rVV10.", "zero_point_term_to_add_eV": {"r²SCAN+rVV10": 0.23}}, {"quantity": "reaction energy", "definition": "The energy of the products apart less that of the reactants apart. It's negative where the step releases energy. The surface after was relaxed from this path's end, and may not be in its lowest form.", "eV": {"r²SCAN+rVV10": -0.54, "CCSD(T) on a cluster": -0.51, "HSE06-D3(BJ)": -0.43, "rev-vdW-DF2": -0.54, "RPBE": -0.77, "ωB97M-V on a cluster": -0.47}, "agreement": "The slab's 3 methods with dispersion agree on the sign, and span 0.11 eV, or 20% of r²SCAN+rVV10's value. RPBE, without dispersion, has the same sign as r²SCAN+rVV10.", "zero_point_term_to_add_eV": {"r²SCAN+rVV10": 0.09}}, {"quantity": "reaction energy before anything leaves", "definition": "The energy of the path's end less that of the reactants apart.", "eV": {"r²SCAN+rVV10": -1.4, "CCSD(T) on a cluster": -1.27, "HSE06-D3(BJ)": -1.23, "rev-vdW-DF2": -1.26, "RPBE": -0.69, "ωB97M-V on a cluster": -1.26}, "agreement": "The slab's 3 methods with dispersion agree on the sign, and span 0.17 eV, or 12% of r²SCAN+rVV10's value. RPBE, without dispersion, has the same sign as r²SCAN+rVV10.", "zero_point_term_to_add_eV": {"r²SCAN+rVV10": 0.17}}, {"quantity": "desorption energy of what leaves", "definition": "The energy of the products apart less that of the path's end. It includes the surface's relaxation afterwards, and no barrier to it was searched for.", "eV": {"r²SCAN+rVV10": 0.86, "CCSD(T) on a cluster": 0.76, "HSE06-D3(BJ)": 0.8, "rev-vdW-DF2": 0.72, "RPBE": -0.08, "ωB97M-V on a cluster": 0.79}, "agreement": "The slab's 3 methods with dispersion agree on the sign, and span 0.14 eV, or 16% of r²SCAN+rVV10's value. RPBE, without dispersion, has the opposite sign to r²SCAN+rVV10.", "zero_point_term_to_add_eV": {"r²SCAN+rVV10": -0.08}}], "notes": ["In the adsorbed complex a proton is already shared or has passed to a base, and no other bond has changed. That is the lowest state found before the highest saddle.", "Where two minima follow each other on the path, the saddle between them wasn't located. They can differ in conformation or in bonding.", "A separate search over sites and conformers found no product of this equation alone that lies more than 0.05 eV below this path's.", "The first search's path had its top at -1.22 eV from the reactants apart in r²SCAN+rVV10, and a saddle at which none of the step's bonds was clearly changing. So the search was repeated from another seed. That gave a path whose saddles and end reach -0.87 eV, and whose reaction energy, with any further reactions, is -0.50 eV. It was less sound or not clearly better, so this record gives the first. The first's reaction energy is -0.54 eV.", "No rate is given, since the barrier or the vibrations that were calculated don't support one."], "states": {"about": "All of these are r²SCAN+rVV10's, unless a key names another method. An atom's number is its place in the cell, and a bonded neighbour is any atom within about 1.3 times the sum of the covalent radii, which at a saddle can be a mere contact. Energies count from the surface before the step, with any arriving gas far away. An imaginary wavenumber is from DFT's curvature along a direction that the optimiser's model gave, so its size is roughly a lower limit. Stiff vibrations are the harmonic ones above 1300 cm⁻¹, of the atoms around the reacting bonds alone. A slab's gap and edges are those of the whole thin slab at its k-points, surface states and underside included, so they aren't the material's own. Where a molecule has no bound empty level, its LUMO is a state of its box. The dipole is the whole cell's, and is positive where its positive end is on top. Bader's charges are from VASP's smooth valence density, in basins that critic2 found, and in tests lay up to 0.23 e from those of our DFT code (about 6% of Si's, and 10% of H's). ", "in_order": [{"state": "the surface before the step", "is": "a minimum", "lengths_Å": {"Si112–N111": 1.67}, "stiff_vibrations_per_cm": [3446], "bonded_neighbours_Å": {"N111": "H116 1.02, Si112 1.67, Si81 1.71", "Si112": "F115 1.57, F114 1.58, F113 1.58, N111 1.67"}, "bader_charges_e": {"N111": -2.02, "Si112": 3.23}, "gap_eV": {"r²SCAN+rVV10": 6.27, "HSE06-D3(BJ)": 7.24}, "band_edges_from_the_vacuum_eV": {"r²SCAN+rVV10": {"highest_filled": -7.88, "lowest_empty": -1.61}, "HSE06-D3(BJ)": {"highest_filled": -8.71, "lowest_empty": -1.47}}, "dipole_e_Å": -0.12, "angles_deg": {"Si112–N111–Si81": 131}}, {"state": "the first arriving gas", "is": "a molecule of HF", "lengths_Å": {"F117–H118": 0.92}, "stiff_vibrations_per_cm": [4055], "bonded_neighbours_Å": {"F117": "H118 0.92", "H118": "F117 0.92"}, "bader_charges_e": {"F117": -0.77, "H118": 0.77}, "homo_lumo_gap_eV": {"r²SCAN+rVV10": 9.72, "HSE06-D3(BJ)": 10.73}}, {"state": "the second arriving gas", "is": "a molecule of NH₃", "lengths_Å": {"N119–H120": 1.01}, "stiff_vibrations_per_cm": [1663, 1665, 3449, 3570, 3574], "bonded_neighbours_Å": {"N119": "H121 1.01, H120 1.01, H122 1.01", "H120": "N119 1.01"}, "bader_charges_e": {"N119": -1.23, "H120": 0.41}, "homo_lumo_gap_eV": {"r²SCAN+rVV10": 6.21, "HSE06-D3(BJ)": 6.75}}, {"state": "the adsorbed complex", "is": "a minimum off the path, the lowest that was found before the step's heavy atoms react, which may lie at another site", "energy_eV": -1.78, "lengths_Å": {"N119–H118": 1.09, "F117–H118": 1.45, "N119–H120": 1.02, "F117–H103": 1.65, "F117–H101": 1.68}, "bonded_neighbours_Å": {"H101": "O97 0.99", "H103": "O99 0.99", "F117": "none", "H118": "N119 1.09", "N119": "H120 1.02, H122 1.02, H121 1.03, H118 1.09", "H120": "N119 1.02"}, "bader_charges_e": {"H101": 0.7, "H103": 0.69, "F117": -0.81, "H118": 0.63, "N119": -1.3, "H120": 0.49, "sum over the atoms from the gas": 0.06}, "gap_eV": {"r²SCAN+rVV10": 6.24, "HSE06-D3(BJ)": 7.09}, "dipole_e_Å": 0.25}, {"state": "the path's start", "is": "a minimum", "energy_eV": -1.43, "lengths_Å": {"Si112–F117": 1.75, "N119–H118": 1.06, "N111–H120": 2.46, "F117–H118": 1.58, "N119–H120": 1.03, "Si112–N111": 1.74}}, {"state": "saddle 1", "is": "a saddle", "energy_eV": -1.23, "lengths_Å": {"Si112–F117": 1.67, "N119–H118": 1.02, "N111–H120": 1.31, "F117–H118": 2.21, "N119–H120": 1.29, "Si112–N111": 1.87}, "angles_deg": {"H118–F117–Si112": 112, "N111–Si112–F117": 86, "F117–H118–N119": 115, "H120–N119–H118": 103, "N119–H120–N111": 171, "Si112–N111–H120": 104}, "imaginary_wavenumber_per_cm": 640, "stiff_vibrations_per_cm": [1536, 1610, 1670, 1709, 3377, 3442, 3495, 3564], "bonded_neighbours_Å": {"N111": "H116 1.02, H120 1.31, Si81 1.73, Si112 1.87", "Si112": "F113 1.60, F115 1.64, F114 1.65, F117 1.67, N111 1.87", "F117": "Si112 1.67", "H118": "N119 1.02", "N119": "H121 1.01, H118 1.02, H122 1.02, H120 1.29", "H120": "N119 1.29, N111 1.31"}, "bader_charges_e": {"N111": -1.86, "Si112": 3.27, "F117": -0.85, "H118": 0.51, "N119": -1.28, "H120": 0.53}, "gap_eV": {"r²SCAN+rVV10": 5.94, "HSE06-D3(BJ)": 6.85}, "dipole_e_Å": -0.11}, {"state": "intermediate 1", "is": "a minimum", "energy_eV": -1.39, "lengths_Å": {"Si112–F117": 1.63, "N119–H118": 1.02, "N111–H120": 1.07, "F117–H118": 2.46, "N119–H120": 1.73, "Si112–N111": 1.98}}, {"state": "intermediate 2", "is": "a minimum", "energy_eV": -1.45, "lengths_Å": {"Si112–F117": 1.61, "N119–H118": 1.02, "N111–H120": 1.03, "F117–H118": 2.38, "N119–H120": 2.04, "Si112–N111": 2.07}, "stiff_vibrations_per_cm": [1597, 1648, 1677, 3218, 3396, 3402, 3507, 3545], "bonded_neighbours_Å": {"N111": "H116 1.02, H120 1.03, Si81 1.76, Si112 2.07", "Si112": "F113 1.59, F114 1.60, F117 1.61, F115 1.61, N111 2.07", "F117": "Si112 1.61", "H118": "N119 1.02", "N119": "H121 1.02, H118 1.02, H122 1.02", "H120": "N111 1.03"}, "bader_charges_e": {"N111": -1.73, "Si112": 3.27, "F117": -0.85, "H118": 0.44, "N119": -1.28, "H120": 0.5}, "gap_eV": {"r²SCAN+rVV10": 6.25, "HSE06-D3(BJ)": 7.22}, "dipole_e_Å": -0.28}, {"state": "saddle 2", "is": "a saddle", "energy_eV": -1.22, "lengths_Å": {"Si112–F117": 1.56, "N119–H118": 1.02, "N111–H120": 1.03, "F117–H118": 2.74, "N119–H120": 1.99, "Si112–N111": 3.4}, "angles_deg": {"H118–F117–Si112": 131, "N111–Si112–F117": 66, "F117–H118–N119": 122, "H120–N119–H118": 100, "N119–H120–N111": 164, "Si112–N111–H120": 86}, "stiff_vibrations_per_cm": [1580, 1653, 1675, 3265, 3413, 3524, 3560, 3566], "bonded_neighbours_Å": {"N111": "H116 1.01, H120 1.03, Si81 1.69", "Si112": "F114 1.56, F113 1.56, F117 1.56, F115 1.58", "F117": "Si112 1.56", "H118": "N119 1.02", "N119": "H121 1.01, H118 1.02, H122 1.02", "H120": "N111 1.03"}, "bader_charges_e": {"N111": -1.77, "Si112": 3.29, "F117": -0.83, "H118": 0.43, "N119": -1.28, "H120": 0.52}, "gap_eV": {"r²SCAN+rVV10": 5.28, "HSE06-D3(BJ)": 6.12}, "dipole_e_Å": 0.33}, {"state": "the path's end", "is": "a minimum", "energy_eV": -1.4, "lengths_Å": {"Si112–F117": 1.56, "N119–H118": 1.02, "N111–H120": 1.02, "F117–H118": 3.31, "N119–H120": 2.34, "Si112–N111": 4.29}, "stiff_vibrations_per_cm": [1534, 1651, 1660, 3428, 3436, 3536, 3550, 3564], "bonded_neighbours_Å": {"N111": "H116 1.01, H120 1.02, Si81 1.70", "Si112": "F114 1.56, F115 1.56, F117 1.56, F113 1.57", "F117": "Si112 1.56", "H118": "N119 1.02", "N119": "H121 1.02, H122 1.02, H118 1.02", "H120": "N111 1.02"}, "bader_charges_e": {"N111": -1.69, "Si112": 3.29, "F117": -0.83, "H118": 0.44, "N119": -1.26, "H120": 0.48}, "gap_eV": {"r²SCAN+rVV10": 5.46, "HSE06-D3(BJ)": 6.41}, "dipole_e_Å": 0.09}, {"state": "the surface after the step", "is": "a minimum", "lengths_Å": {"N111–H120": 1.01}, "stiff_vibrations_per_cm": [1583, 3485, 3583], "bonded_neighbours_Å": {"N111": "H120 1.01, H116 1.02, Si81 1.71", "H120": "N111 1.01"}, "bader_charges_e": {"N111": -1.68, "H120": 0.47}, "gap_eV": {"r²SCAN+rVV10": 6.06, "HSE06-D3(BJ)": 6.98}, "band_edges_from_the_vacuum_eV": {"r²SCAN+rVV10": {"highest_filled": -7.46, "lowest_empty": -1.41}, "HSE06-D3(BJ)": {"highest_filled": -8.26, "lowest_empty": -1.28}}, "dipole_e_Å": 0.08}, {"state": "the first leaving gas", "is": "a molecule of NH₃", "lengths_Å": {"N119–H118": 1.01}, "stiff_vibrations_per_cm": [1661, 1662, 3443, 3564, 3565], "bonded_neighbours_Å": {"H118": "N119 1.01", "N119": "H122 1.01, H121 1.01, H118 1.01"}, "bader_charges_e": {"H118": 0.39, "N119": -1.2}, "homo_lumo_gap_eV": {"r²SCAN+rVV10": 6.21, "HSE06-D3(BJ)": 6.76}}, {"state": "the second leaving gas", "is": "a molecule of SiF₄", "lengths_Å": {"Si112–F117": 1.56}, "bonded_neighbours_Å": {"Si112": "F115 1.56, F114 1.56, F113 1.56, F117 1.56", "F117": "Si112 1.56"}, "bader_charges_e": {"Si112": 3.3, "F117": -0.82}, "homo_lumo_gap_eV": {"r²SCAN+rVV10": 10.5, "HSE06-D3(BJ)": 11.51}}]}, "structures": {"about": "Positions in Å of the reacting groups and the atoms that hold them, with the vacuum along +z. The minima and saddles are r²SCAN+rVV10's. The slab is periodic in its plane, so two bonded atoms may be printed a cell apart.", "the path's start": "Si81 5.11 12.23 12.78; N111 4.93 11.32 14.18; Si112 5.78 11.45 15.70; F113 4.85 11.46 17.03; F114 5.98 9.79 15.79; F115 7.35 11.72 15.84; H116 4.69 10.35 13.97; F117 5.54 13.18 15.61; H118 3.97 13.36 15.59; N119 2.94 13.15 15.57; H120 2.83 12.33 14.96; H121 2.67 12.89 16.52; H122 2.35 13.91 15.20", "saddle 1": "Si81 5.13 12.27 12.80; N111 5.11 11.72 14.44; Si112 6.59 12.24 15.45; F113 6.28 11.97 17.00; F114 7.24 10.75 15.16; F115 8.06 12.92 15.15; H116 5.02 10.70 14.48; F117 5.92 13.76 15.46; H118 3.82 13.71 16.16; N119 3.25 12.99 15.72; H120 4.10 12.29 15.06; H121 2.78 12.46 16.45; H122 2.55 13.45 15.13", "saddle 2": "Si81 5.02 12.23 12.80; N111 4.79 11.48 14.29; Si112 7.66 12.44 15.86; F113 7.21 11.45 16.97; F114 7.97 11.69 14.53; F115 9.01 13.13 16.29; H116 4.84 10.47 14.38; F117 6.60 13.59 15.72; H118 4.01 13.75 16.60; N119 3.25 13.27 16.13; H120 4.29 11.95 15.05; H121 2.57 13.02 16.84; H122 2.80 13.96 15.53", "the path's end": "Si81 4.99 12.29 12.79; N111 4.54 11.57 14.26; Si112 8.19 13.27 15.73; F113 6.97 12.73 16.55; F114 8.61 12.18 14.70; F115 9.37 13.54 16.72; H116 4.95 10.67 14.51; F117 7.77 14.61 15.05; H118 4.58 15.01 14.25; N119 4.36 14.55 15.13; H120 4.55 12.22 15.04; H121 4.98 14.97 15.82; H122 3.42 14.86 15.36"}, "notes_on_the_results": {"doubts": ["At the path's start F117–H118 parted already. No saddle was located for that, and one may lie higher.", "At saddle 2 none of the step's own bonds is clearly forming or breaking: each is either well beyond a bond's length or little changed by the unstable mode, in which N111 moves most. So it's either a very loose saddle or that of another motion on the way, such as a group's turning. Values that rest on it are this path's, and a better path may lie lower."]}, "run_times": ["relaxations with the learned potential PET-MAD and D3(BJ) (116 atoms): 132 s on 8 vCPUs (AMD EPYC).", "search for the step's paths with the learned potential PET-MAD and D3(BJ), 2 runs (122 atoms): 10,768 to 12,052 s each on 16 vCPUs (AMD EPYC).", "starts for a second search with the learned potential PET-MAD and D3(BJ), 2 runs (122 atoms): 348 to 378 s each on 8 vCPUs (AMD EPYC).", "searches for saddles and their ends with a learned potential, and not DFT, 2 runs (122 atoms): 171 to 198 s each on one shared H100.", "single points on a second search's paths with the learned potential PET-MAD and D3(BJ), 2 runs (122 atoms): 404 to 530 s each on 4 vCPUs (AMD EPYC, Intel Xeon).", "search for the lowest product with the learned potential PET-MAD and D3(BJ), 2 runs (118 to 122 atoms): 525 to 682 s each on 16 vCPUs (AMD EPYC).", "first guesses at the step's saddles with the learned potential PET-MAD and D3(BJ) (118 atoms): 569 s on 16 vCPUs (AMD EPYC).", "relaxations with a learned potential, and not DFT (113 atoms): 27 s on one shared H100.", "checks of the proposed structures with the learned potential PET-MAD and D3(BJ) (118 atoms): 50 s on 8 vCPUs (AMD EPYC).", "search for adsorbed complexes with the learned potential PET-MAD and D3(BJ), 2 runs (122 atoms): 1,336 to 1,378 s each on 16 vCPUs (AMD EPYC).", "single points of a molecule or a capped cluster in HSE06-D3(BJ), ωB97M-V, r²SCAN+rVV10, in a triple-zeta basis, in PySCF, 11 runs (2 to 16 atoms): 8 to 105 s each on 8 vCPUs (AMD EPYC, Intel Xeon).", "CCSD(T) of a molecule or a capped cluster in a triple-zeta basis, with MP2 in a quadruple-zeta one, in PySCF, 6 runs (2 to 10 atoms): 7 to 81 s each on 8 vCPUs (AMD EPYC, Intel Xeon).", "CCSD(T) of a molecule or a capped cluster in a triple-zeta basis, with MP2 in a quadruple-zeta one, in PySCF, 5 runs (16 atoms): 425 to 487 s each on 16 vCPUs (AMD EPYC)."]}